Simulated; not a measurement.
{"formula": "Ba4In2Te2Se5", "space_group": "P4/mbm", "property": "electric field gradients and quadrupole couplings", "method": {"name": "r²SCAN+rVV10", "program": "dft", "known_error": "In our tests on 74 crystals, 83 quadrupole couplings of various elements lay typically 10% from the measured ones, and within 25% four times in five, though small ones can be far off."}, "notes": ["The gradients are for atoms at rest. Vzz is the tensor's principal value of largest size. A coupling is the size of eQVzz/h, for the isotope's tabulated quadrupole moment Q (Stone, IAEA, INDC(NDS)-0833, 2021). A site's number counts its element's sites in the structure's order.", "Spin–orbit coupling is left out, which can move the gradients at and beside In and Te. In our tests it moved some heavy elements' by next to nothing, and Bi's in Bi₂Se₃ by over half.", "The remaining notes are on the crystal's structure and ground state.", "The gap in r²SCAN+rVV10 is typically 20 to 30% too narrow, by our tests.", "With spin–orbit coupling a gap in r²SCAN+rVV10 is usually too narrow, so it needn't be nearer the real one than the gap without."], "caution": "Some of these results are doubtful; see the notes after them.", "values": {"sites": {"Ba1": {"Vzz_1e21_V_per_m2": 1.04, "asymmetry": 0.0, "isotope": "137Ba", "quadrupole_coupling_size_MHz": 5.93, "highest_NQR_line_MHz": 2.96}, "Ba2": {"Vzz_1e21_V_per_m2": -10.0, "asymmetry": 0.53, "isotope": "137Ba", "quadrupole_coupling_size_MHz": 57.3, "highest_NQR_line_MHz": 30.0}, "In": {"Vzz_1e21_V_per_m2": -2.8, "asymmetry": 0.94, "Vzz_axis": "along c", "isotope": "115In", "quadrupole_coupling_size_MHz": 52.2, "highest_NQR_line_MHz": 8.04}, "Te": {"Vzz_1e21_V_per_m2": -30.5, "asymmetry": 0.09}, "Se1": {"Vzz_1e21_V_per_m2": 1.69, "asymmetry": 0.0}, "Se2": {"Vzz_1e21_V_per_m2": 18.1, "asymmetry": 0.06}}}, "structure": {"cell": {"a": 8.605, "c": 11.338}, "sites": [["Ba", "4e", 0, 0, 0.2867], ["Ba", "4g", 0.155, 0.655, 0], ["In", "4f", 0, 0.5, 0.345], ["Te", "4h", 0.1815, 0.6815, 0.5], ["Se", "2a", 0, 0, 0], ["Se", "8k", 0.3408, 0.8408, 0.1977]], "relaxed_in": "r²SCAN+rVV10", "starting_structure": "a calculated one from the Materials Project"}, "ground_state": {"method": "r²SCAN+rVV10", "program": "dft", "energy_above_hull_meV_per_atom": 0, "magnetic_order": "none"}, "notes_on_the_results": {"notes": ["By Löwdin's projections, In's p orbital along the axis of Vzz holds 0.57 electrons, and the two across it 0.57 each on average. These counts move charge from anions to cations, so they compare only between sites with like neighbours, and to about 0.03 electron. In our tests an imbalance of under 0.2 electron followed the gradient poorly.", "Where the asymmetry is near 1, Vzz's sign and axis say little.", "The remaining notes are on the crystal's structure and ground state.", "The ground state's band edges weren't searched for again with spin–orbit coupling, so its gap with that may be too wide."]}, "run_times": {"this_property": ["r²SCAN+rVV10 single point with electric field gradients (26 atoms, 54 k-points): 19 s on 16 vCPUs (AMD EPYC).", "r²SCAN+rVV10 single point (26 atoms, 54 k-points): 43 s on 16 vCPUs (AMD EPYC).", "Together these used 17 vCPU-minutes."]}}